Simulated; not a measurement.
{"step": "Ta(NH2)Cl3* → Ta(HCl)(NH)Cl2*", "face": "ε-TaN(10-11)", "about": "Part of a network of reactions for the thermal atomic layer deposition of TaN on itself. The slab was cut from the crystal at rev-vdW-DF2's lattice (a = 5.210, c = 2.913 Å), and is 9.2 Å thick, with its lowest 58% of atoms held and N outermost. In rev-vdW-DF2 it had the lowest surface energy of 12 endings with the film's own formula, of 4 low-index faces that aren't polar, each in its smallest cell. In rev-vdW-DF2's tests of this slab with Cl, CO and an adatom, a finer k-mesh than the energies' moved an energy of adsorption by up to 0.02 eV (0.7%), a wider cell (where the site was the same) by 0.006 eV (0.3%), and more held layers by 0.03 eV (1.1%), where the percentages are of those energies' mean size. Vibrations are taken on a rigid slab, so by the reduced mass the stretch of a bond to one of its N, other than H's, can be a quarter or more too low. The film is taken to be this form of the crystal, though it may grow in another, or be amorphous.", "method": "Plane-wave PAW DFT in our DFT code. rev-vdW-DF2 made the structures and vibrations, from starts that learned potentials proposed, and r²SCAN+rVV10, optB88-vdW and RPBE are single points on those structures. optB88-vdW is close kin to rev-vdW-DF2, so their agreement shows little, and RPBE has no dispersion, so it binds large fragments too weakly. A star marks what is adsorbed. Each fragment is alone in its cell on a clean face, where a film that grows is crowded and rough. Energies are electronic, with no zero-point energy unless they say so. The slab is Ta48N48, with its lowest 56 atoms held, in a cell of 1.12 nm² by 27.5 Å, with a dipole correction. Its k-mesh is 2×2 shifted for structures and 3×3 shifted for energies, which are extrapolated from a Gaussian smearing of 0.2 eV. Each energy had a search for lower electronic states. rev-vdW-DF2's also tested for a magnet, and the other methods have spin only where it found one. Wavenumbers are with the slab held still, so by the reduced mass the stretch of a bond to one of its atoms is too low, by up to about half where that atom is much the lighter. Reactants and products are each at their lowest found, and apart, from runs that aren't among those timed here. Atoms count as bonded within 1.22 times the sum of their covalent radii plus 0.1 Å, and hollows of different stacking aren't told apart.", "search": "The learned potential PET-MAD began 18 scans and 40 guesses with the bonds half made, and refined the lowest, which it also tried at 24 other places. Another learned potential climbed from 32 copies of the lowest tops. DFT tried 4 of the lowest paths, and a lower one may exist. Moves between sites and conformers are taken to be faster than the step. One calculator jumped between all these structures, which is the likely cause of any warning on its trajectory's energy.", "known_errors": ["Against 15 barriers of small molecules on Ru, Rh, Ir and NiAl, derived from measurements (three are those of functionals that match molecular beams, one of them RPBE), the mean absolute error was 0.41 eV (46% of the mean size) in rev-vdW-DF2, 0.50 (55%) in r²SCAN+rVV10, 0.35 (39%) in optB88-vdW and 0.16 (18%) in RPBE. On average rev-vdW-DF2 put the 7 from the gas 0.56 eV (77%) too low, the 5 splittings on the surface 0.29 eV (31%) too low and the 3 recombinations 0.28 eV (22%) too high. In rev-vdW-DF2, 29 differences between them of over 0.2 eV (0.87 on average) were 58% off, and 86% had the right sign. So rev-vdW-DF2 missed our pass mark (0.2 eV and 25%, with differences under 50% off and 85% right in sign). RPBE met it. Trends between faces are barely tested. No measured case had a halogen, a precursor or a large ligand, or was on Mo or a silicide.", "In all 26 whole reactions that were checked against tabulated enthalpies (of metal halides, carbonyls and RuO₄), all four methods put the way from the gaseous precursor to the film too far uphill, by a mean 1.6 to 1.9 eV a molecule (47% to 57% of the mean size). Their spread doesn't show this error, and how it's shared among the steps is unknown.", "A random 162 steps were searched again on PET-MAD alone, about three times as hard and from another seed. In rev-vdW-DF2 its top was over 0.1 eV lower (about 14% of a typical barrier) in 24, and that much higher in 11. Only 10 of the lower ones were converged saddles that lead to the products, and those were at most 0.5 eV lower.", "As a test of the program alone, VASP made r²SCAN+rVV10 single points on the same structures for 1099 steps of smaller fragments without spin. Its barriers differed from our DFT code's by a mean 0.004 eV (0.6% of their mean size), and by at most 0.03."], "outcome": "The top is a saddle that was converged on DFT's forces, with a negative curvature along its mode. DFT relaxations from its two sides gave the structures before and after it. Those could stop at 0.05 eV/Å, so either may be a shelf and no true minimum.", "top_above_the_reactants_eV": {"rev-vdW-DF2": 1.86, "r²SCAN+rVV10": 1.92, "optB88-vdW": 1.84, "RPBE": 1.47, "range": "0.45 eV, 25% of their mean size (0.08 eV without RPBE)"}, "reaction_energy_eV": {"rev-vdW-DF2": 1.17, "r²SCAN+rVV10": 1.23, "optB88-vdW": 1.15, "RPBE": 0.87, "range": "0.36 eV, 33% of their mean size (0.08 eV without RPBE)", "signs": "agree"}, "rates": {"about": "By transition-state theory, at kT/h over the highest in free energy of the top and the two sides, with no tunnelling, diffusion or count of equivalent paths. Where two fragments meet, a constant is per site, and is to be multiplied by both coverages. The adsorbate's atoms vibrate harmonically on a rigid slab, with imaginary modes and those under 50 cm⁻¹ raised to that, which understates the entropy of what is loosely bound.", "°C": [200, 300, 400], "forward": {"rev-vdW-DF2_zero_point_change_to_the_top_eV": -0.18, "rev-vdW-DF2_prefactor_over_the_top_at_300_°C_per_s": "2.0e+13", "log10_rate_constant_per_s": {"rev-vdW-DF2": [-4.7, -1.5, 0.8], "r²SCAN+rVV10": [-5.3, -2.0, 0.3], "optB88-vdW": [-4.5, -1.3, 0.9], "RPBE": [-0.6, 1.9, 3.6], "range": [4.7, 3.9, 3.3], "range_without_RPBE": [0.8, 0.7, 0.6]}}, "backward": {"rev-vdW-DF2_zero_point_change_to_the_top_eV": -0.03, "rev-vdW-DF2_prefactor_over_the_top_at_300_°C_per_s": "2.6e+12", "log10_rate_constant_per_s": {"rev-vdW-DF2": [5.5, 6.7, 7.6], "r²SCAN+rVV10": [5.5, 6.7, 7.6], "optB88-vdW": [5.5, 6.7, 7.6], "RPBE": [6.3, 7.4, 8.1], "range": [0.8, 0.7, 0.5], "range_without_RPBE": [0.0, 0.0, 0.0]}}}, "in_rev-vdW-DF2": {"apart": {"Ta(NH2)Cl3*": "Ta to 2 N and 4 Ta; Cl to 2 Ta; Cl to 1 Ta; N to 1 Ta", "Ta(HCl)(NH)Cl2*": "Ta to 1 N and 4 Ta; Cl to 1 Ta; N to 2 Ta"}, "along_the_path": {"before": {"eV_against_the_top_on_the_structures_mesh": -1.5, "parting_N5–H6_Å": 1.03, "forming_Cl3–H6_Å": 2.98, "bonded": "Ta to 1 N and 3 Ta; Cl to 1 Ta; N to 1 Ta"}, "top": {"eV_against_the_top_on_the_structures_mesh": 0.0, "parting_N5–H6_Å": 1.74, "forming_Cl3–H6_Å": 1.37, "bonded": "Ta to 1 N and 3 Ta; Cl to 1 Ta; N to 1 Ta"}, "after": {"eV_against_the_top_on_the_structures_mesh": -0.12, "parting_N5–H6_Å": 3.8, "forming_Cl3–H6_Å": 1.32, "bonded": "Ta to 1 N and 2 Ta; Cl to 1 Ta; N to 1 Ta"}}, "at_the_top": {"bonds_to_the_slab_Å": {"Ta1–N(s)": [2.0], "Ta1–Ta(s)": [2.82, 2.98, 3.62], "Cl4–Ta(s)": [2.53], "N5–Ta(s)": [2.1]}, "own_bonds_Å": {"Ta1–Cl2": 2.35, "Ta1–Cl3": 2.89, "Ta1–Cl4": 2.51, "Ta1–N5": 2.01, "Cl3–H6": 1.37, "N5–H7": 1.03}, "bader_charge_e": -0.44, "bader_charges_e": {"Ta1": 1.83, "Cl2": -0.6, "Cl3": -0.39, "Cl4": -0.64, "N5": -1.38, "H6": 0.35, "H7": 0.38}, "work_function_eV": {"clean": 4.28, "with_it": 4.52}, "d_band_centre_of_the_bonded_atoms_when_clean_eV": 0.88, "largest_move_of_a_slab_atom_Å": 0.16, "wavenumbers_cm-1": "123i 44 51 58 75 97 104 122 170 216 221 250 316 363 477 539 625 639 889 1929 3363", "structure_Å": "Ta1 0.00 0.00 1.44; Cl2 2.01 0.67 2.46; Cl3 -0.80 -0.45 4.19; Cl4 -1.42 2.04 1.74; N5 -1.18 -1.62 1.53; H6 -0.91 -1.43 3.23; H7 -2.17 -1.69 1.82; Ta(s) 0.53 0.44 -1.29; Ta(s) -0.70 2.99 -0.49; Ta(s) -0.78 -2.15 -0.46; N(s) 1.00 -1.12 0.12"}}, "run_times": ["a search for a fragment's poses with the learned potential PET-MAD (103 atoms): 636 s on 16 vCPUs (Intel Xeon).", "a search for a step's saddles with the learned potential PET-MAD (103 atoms): 3,184 s on 16 vCPUs (Intel Xeon).", "rev-vdW-DF2 search for a saddle and its ends in our DFT code, with the learned potential PET-MAD choosing the steps, 2 runs (103 atoms): 1,587 to 2,831 s each on 16 vCPUs (AMD EPYC, Intel Xeon).", "rev-vdW-DF2 relaxation of a slab in our DFT code (96 atoms): 72 s on 16 vCPUs (AMD EPYC).", "rev-vdW-DF2 single point on a slab in our DFT code, with a search for lower electronic states, 3 runs (96 to 103 atoms): 88 to 674 s each on 16 vCPUs (AMD EPYC, Intel Xeon).", "r²SCAN+rVV10 single point on a slab in our DFT code, with a search for lower electronic states, 2 runs (96 to 103 atoms): 280 to 288 s each on 16 vCPUs (AMD EPYC).", "optB88-vdW single point on a slab in our DFT code, with a search for lower electronic states, 2 runs (96 to 103 atoms): 120 to 127 s each on 16 vCPUs (AMD EPYC, Intel Xeon).", "RPBE single point on a slab in our DFT code, with a search for lower electronic states, 2 runs (96 to 103 atoms): 103 to 107 s each on 16 vCPUs (AMD EPYC, Intel Xeon).", "searches for saddles and their ends with a learned potential, and not DFT (103 atoms): 44 s on one shared H100.", "rev-vdW-DF2 force constants of an adsorbate by finite differences in our DFT code, 2 runs (103 atoms): 480 to 631 s each on 16 vCPUs (AMD EPYC)."]}